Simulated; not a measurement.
{"formula": "La5SbTe5", "space_group": "C2/m", "property": "Bader charges", "method": {"name": "r²SCAN+rVV10, with Bader's analysis of the density", "program": "our DFT code", "known_error": "In our tests on over 100 crystals, our DFT code's and VASP's mean charges of an element differed by 0.01 e in the median, and by about 0.3 e at most, in perchlorates, where our DFT code's match a calculation with all the electrons."}, "notes": ["Sites are numbered by element in the order of the structure's list, and are given only where an element's atoms differ by 0.05 e or more.", "A Bader charge is not an oxidation state: in a salt it's usually smaller, and in an alloy it also counts how the atoms share the space.", "Our own script averages the atoms' charges, and gives any maximum of the density on a bond between two like atoms of a non-metal or metalloid to those atoms.", "Electrons between the atoms, as in an electride, count as an atom's unless the density has a maximum there.", "The values leave out spin–orbit coupling."], "values": {"mean_charges_e": {"La": 1.62, "Sb": -1.71, "Te": -1.28}, "charges_of_unlike_sites_e": {"Te1": -1.21, "Te2": -1.29, "Te3": -1.29}, "mean_basin_volumes_Å3": {"La": 24.3, "Sb": 44.5, "Te": 47.3}}, "structure": {"cell": {"a": 14.442, "b": 6.462, "c": 9.118, "beta": 108.35}, "sites": [["La", "2a", 0, 0, 0], ["La", "4i", 0.3365, 0, 0.667], ["La", "4i", 0.3375, 0, 0.1703], ["Sb", "2b", 0, 0.5, 0], ["Te", "2d", 0, 0.5, 0.5], ["Te", "4i", 0.1654, 0, 0.3359], ["Te", "4i", 0.167, 0, 0.8315]], "relaxed_in": "r²SCAN+rVV10", "starting_structure": "a calculated one from the Alexandria database"}, "ground_state": {"method": "r²SCAN+rVV10", "program": "our DFT code", "energy_above_hull_meV_per_atom": 29, "magnetic_order": "none"}, "run_times": {"this_property": ["Our DFT code, r²SCAN+rVV10 single point with Bader charges (11 atoms, 240 k-points): 33 s on 16 vCPUs (AMD EPYC)."]}}